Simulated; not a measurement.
{"material": "amorphous SiO₂/largely crystalline HfO₂ with an oxide layer of 75% Sc and 25% Ti", "family": "dipole layers between amorphous silica and largely crystalline hafnia", "design": {"dopant": "Ti", "codopant": "Sc", "share": 75}, "added_cations_1e14_per_cm2": {"Sc": 5.44, "Ti": 1.81}, "method": "Learned potentials made this structure. NEP89 quenched the two films, and PET-MAD relaxed them, and then, with every mass set to 25 u, melted the middle of the stack at 5000 K, held it at 3200 K for 4.5 ps, cooled it to 1400 K in 9 ps and then to 100 K, and relaxed it. r²SCAN at 500 eV (PAW, Γ point, dipole correction) then relaxed it for up to 12 steps, towards 0.12 eV/Å. Atoms tagged 0 stayed where the potentials put them, and those tagged 2 moved as one body. The undoped stacks' and crystalline oxides' values were calculated beforehand in the DFT code, with the same PAW files. A threshold shift is the vacuum step of a blank, which is the same stack with a layer of HfO₂, less this stack's.", "check_against_measurements": "This method missed its check: for six elements, differences between mean shifts were 0.32 V off, where 0.25 was allowed and predicting no change gives 0.44. That supports a large change's direction, and not its size. The other quantities are unchecked. Measured with Sc alone, in other stacks: −0.05 V for a whole film of its oxide, with fixed charge taken out (Adachi et al., ECS Transactions 11(4), 157, 2007). Measured with Ti alone, in other stacks: about +0.25 V for 1 nm of its oxide (Maeng et al., Applied Physics Letters 96, 082905, 2010).", "limits": "There is no silicon channel, gate metal or fixed charge, and the layer was put at the interface by hand. The potentials have no explicit long-range electrostatics. PET-MAD's energies favour large dipoles more than r²SCAN's do, so it probably exaggerates differences between layers. The slab's free faces can set its gap. The melt's height is fixed by an assumed volume for each oxide, which the added thickness mostly repeats.", "note": "This is one small glass. Its step scatters from glass to glass by 0.6 to 1.2 V, depending on the layer, so only the mean of many is a prediction. A state's shares are as the DFT code divides it among the atoms, and another division would give other shares.", "zero_of_the_shifts": "The blank only adds HfO₂ to HfO₂, which should shift nothing, yet its vacuum step lies 0.26 ± 0.05 V from that of the stack with no layer, for an unknown cause. So the zero of these shifts is unsure by about that much, and those from the blank were mostly more negative than the measured ones. This layer's mean shift is negative from the blank and positive from the stack with no layer, so the calculation doesn't show which way it moves a threshold.", "threshold_shift_of_all_cells_V": {"mean": -0.134, "standard_error": 0.06, "cells": 128, "mean_from_the_stack_with_no_layer": 0.131}, "r2SCAN": {"vacuum_step_hafnia_less_silica_eV": -1.266, "slab_gap_eV": 3.589, "highest_filled_state_shares": {"O": 0.93, "Si": 0.01, "Hf": 0.02, "Sc": 0.03, "Ti": 0.0}, "lowest_empty_state_shares": {"O": 0.22, "Si": 0.01, "Hf": 0.03, "Sc": 0.12, "Ti": 0.62}, "threshold_shift_V": -0.63, "largest_force_left_eV_per_angstrom": 0.069, "dopants": {"Sc": {"effective_coordination_number": 4.39, "oxygen_bond_angstrom": 2.048, "share_of_its_oxygens_on_Si": 0.52, "share_of_its_oxygens_on_Hf": 0.48}, "Ti": {"effective_coordination_number": 4.32, "oxygen_bond_angstrom": 1.868, "share_of_its_oxygens_on_Si": 0.38, "share_of_its_oxygens_on_Hf": 0.38}}, "Si_O_Si_bridges": 40, "oxygens_on_one_Si": 16, "O_O_bonds": 0}, "structure_from_the_learned_potentials": {"cell_angstrom": [10.5, 10.5, 29.0], "elements": "O O O O Si Si O Si Si Si Si O O Si O O O O Si O O O Si O O O Si Si O Si Si Si Si O O O O Si O O O Si O Si O O O O Si O O O O O O Si Si O Si O O O O O Si O O O O Si O O Hf O O O O O O O O O O O O O O Hf O Hf O Hf O O Hf O O O O O Hf Hf O Hf O O O O O Hf O Hf Hf Hf O Hf O Hf O Hf O O O O O O Hf Hf Hf O Hf O O O Hf Hf Hf O O O O Hf Hf O O Sc O O O O O O Sc O Ti O Sc O Ti O Sc O Sc O Sc", "tags": "111001101011111101001001001001000101011101111011100000110100111010100101112111121122211222112212121121212222222112221212121211122212112121121112111111111111111111111", "positions_angstrom": [[1.996, 4.374, 11.177], [5.185, 2.41, 14.345], [3.038, 1.872, 12.877], [1.158, 9.436, 7.379], [10.282, 9.322, 8.186], [7.976, 5.628, 11.254], [0.763, 8.022, 17.309], [3.871, 9.848, 6.694], [4.609, 2.286, 12.837], [7.702, 5.45, 6.645], [3.862, 0.2, 9.578], [4.568, 3.698, 11.973], [0.912, 6.649, 10.424], [7.75, 7.783, 15.532], [3.523, 0.771, 18.044], [7.562, 3.703, 15.463], [6.388, 6.367, 6.446], [0.579, 1.317, 12.309], [8.786, 3.986, 9.038], [4.925, 8.612, 6.524], [10.344, 4.341, 9.42], [4.45, 1.598, 9.015], [5.206, 7.167, 7.207], [2.258, 9.898, 13.035], [5.641, 7.363, 8.772], [8.546, 9.056, 5.606], [3.394, 4.836, 11.866], [4.771, 2.083, 7.502], [7.656, 3.997, 5.911], [1.162, 5.106, 9.971], [1.164, 9.407, 5.768], [3.706, 4.853, 8.102], [9.131, 0.048, 6.009], [4.921, 4.889, 9.193], [3.899, 6.18, 7.166], [9.393, 3.222, 13.445], [9.299, 10.493, 7.638], [10.074, 1.793, 13.509], [7.333, 9.727, 11.728], [4.048, 6.234, 11.151], [9.624, 7.906, 7.725], [2.106, 0.74, 12.168], [10.072, 8.329, 12.211], [10.283, 0.988, 16.226], [5.134, 9.942, 10.194], [0.422, 7.996, 5.36], [2.636, 0.48, 10.628], [6.456, 6.287, 11.076], [5.271, 6.268, 9.977], [3.931, 3.467, 7.27], [6.352, 2.299, 7.37], [4.395, 0.877, 6.459], [0.125, 0.099, 5.302], [2.744, 9.601, 5.509], [7.485, 6.317, 16.135], [5.782, 10.088, 11.668], [9.46, 7.758, 6.09], [8.9, 6.734, 10.509], [7.792, 2.586, 6.716], [8.871, 6.288, 5.869], [8.078, 5.576, 12.838], [6.11, 1.546, 16.69], [4.644, 10.346, 14.622], [8.246, 1.367, 5.726], [0.211, 8.397, 15.815], [8.867, 2.793, 7.927], [5.513, 1.153, 12.099], [2.251, 5.004, 8.801], [7.91, 5.144, 8.251], [10.196, 7.717, 10.74], [3.472, 9.816, 8.282], [10.39, 9.055, 9.775], [4.235, 1.216, 15.998], [3.241, 7.735, 18.086], [1.59, 9.481, 23.695], [0.507, 5.267, 14.639], [8.609, 5.954, 20.026], [3.396, 2.445, 20.089], [3.323, 6.064, 20.021], [6.832, 5.983, 23.698], [3.286, 9.5, 19.972], [0.608, 2.461, 19.734], [1.904, 7.731, 21.878], [9.648, 9.486, 23.645], [9.644, 5.99, 23.653], [8.728, 4.303, 17.981], [8.214, 0.654, 18.417], [5.685, 0.733, 23.266], [4.435, 4.24, 21.685], [8.277, 5.986, 22.176], [6.095, 7.637, 18.092], [4.703, 7.691, 19.567], [4.434, 0.733, 21.68], [7.16, 4.235, 21.882], [7.319, 5.955, 18.273], [7.159, 0.734, 21.882], [0.641, 6.066, 19.459], [4.39, 5.993, 23.643], [8.594, 2.598, 19.948], [2.792, 2.568, 16.253], [5.688, 4.235, 23.27], [4.692, 0.764, 19.687], [7.158, 7.735, 21.884], [4.884, 4.157, 19.589], [1.908, 0.733, 21.878], [9.687, 0.735, 21.692], [9.646, 2.484, 23.647], [6.833, 9.485, 23.698], [1.905, 4.237, 21.872], [3.022, 9.482, 22.162], [4.391, 9.486, 23.635], [9.859, 0.805, 19.582], [2.216, 9.499, 18.103], [0.442, 0.733, 23.273], [9.686, 4.237, 21.693], [5.684, 7.734, 23.27], [8.694, 7.684, 18.138], [0.443, 4.234, 23.274], [5.862, 5.945, 19.853], [0.44, 7.732, 23.276], [0.6, 9.552, 19.431], [1.589, 5.98, 23.696], [8.622, 9.375, 20.091], [1.589, 2.487, 23.689], [8.852, 0.717, 13.72], [3.414, 4.238, 18.284], [7.47, 2.623, 17.928], [3.025, 5.984, 22.165], [8.275, 9.485, 22.174], [4.392, 2.485, 23.634], [9.988, 4.218, 19.518], [6.833, 2.484, 23.694], [7.443, 9.178, 16.282], [2.721, 9.956, 16.12], [8.277, 2.484, 22.172], [9.993, 7.77, 19.603], [3.024, 2.486, 22.16], [5.829, 9.622, 19.544], [5.94, 2.297, 19.436], [9.687, 7.732, 21.692], [0.638, 0.99, 17.632], [2.257, 5.878, 18.232], [7.412, 9.272, 18.298], [4.434, 7.733, 21.682], [10.282, 9.953, 15.746], [5.438, 7.262, 13.114], [8.057, 4.15, 10.504], [3.868, 7.466, 14.373], [0.915, 4.133, 17.738], [3.045, 5.25, 13.369], [9.38, 7.715, 15.152], [0.493, 1.84, 14.966], [1.347, 3.81, 15.808], [8.874, 1.751, 16.365], [2.126, 6.294, 14.584], [6.195, 4.278, 17.99], [2.192, 2.529, 18.392], [2.535, 5.6, 16.162], [3.249, 9.239, 14.435], [7.119, 7.979, 14.02], [8.828, 4.864, 14.494], [1.409, 8.031, 14.775], [8.609, 9.259, 13.089], [4.937, 8.944, 12.467], [7.272, 1.965, 14.91]]}, "structure_after_r2SCAN": {"cell_angstrom": [10.5, 10.5, 29.0], "elements": "O O O O Si Si O Si Si Si Si O O Si O O O O Si O O O Si O O O Si Si O Si Si Si Si O O O O Si O O O Si O Si O O O O Si O O O O O O Si Si O Si O O O O O Si O O O O Si O O Hf O O O O O O O O O O O O O O Hf O Hf O Hf O O Hf O O O O O Hf Hf O Hf O O O O O Hf O Hf Hf Hf O Hf O Hf O Hf O O O O O O Hf Hf Hf O Hf O O O Hf Hf Hf O O O O Hf Hf O O Sc O O O O O O Sc O Ti O Sc O Ti O Sc O Sc O Sc", "tags": "111001101011111101001001001001000101011101111011100000110100111010100101112111121122211222112212121121212222222112221212121211122212112121121112111111111111111111111", "positions_angstrom": [[2.063, 4.327, 11.177], [5.459, 2.433, 14.266], [3.24, 1.89, 12.908], [1.158, 9.436, 7.379], [10.282, 9.322, 8.186], [7.991, 5.65, 11.22], [1.298, 8.216, 17.163], [3.871, 9.848, 6.694], [4.811, 2.3, 12.782], [7.702, 5.45, 6.645], [3.956, 0.164, 9.575], [4.709, 3.672, 11.861], [0.941, 6.607, 10.434], [8.345, 7.822, 15.492], [4.036, 0.685, 18.012], [8.126, 3.694, 15.098], [6.388, 6.367, 6.446], [0.83, 1.125, 12.391], [8.786, 3.986, 9.038], [4.925, 8.612, 6.524], [10.349, 4.321, 9.443], [4.45, 1.598, 9.015], [5.206, 7.167, 7.207], [2.77, 9.859, 13.048], [5.641, 7.363, 8.772], [8.546, 9.056, 5.606], [3.502, 4.792, 11.794], [4.771, 2.083, 7.502], [7.656, 3.997, 5.911], [1.19, 5.061, 9.996], [1.164, 9.407, 5.768], [3.706, 4.853, 8.102], [9.131, 0.048, 6.009], [4.975, 4.875, 9.136], [3.899, 6.18, 7.166], [10.057, 3.512, 13.042], [9.299, 10.493, 7.638], [10.381, 2.007, 13.396], [7.564, 9.839, 11.636], [4.017, 6.187, 11.028], [9.624, 7.906, 7.725], [2.388, 0.676, 12.226], [10.221, 8.334, 12.2], [10.619, 1.022, 16.111], [5.242, 9.898, 10.171], [0.422, 7.996, 5.36], [2.776, 0.435, 10.658], [6.47, 6.287, 11.035], [5.268, 6.257, 9.946], [3.931, 3.467, 7.27], [6.352, 2.299, 7.37], [4.395, 0.877, 6.459], [0.125, 0.099, 5.302], [2.744, 9.601, 5.509], [8.032, 6.331, 16.02], [5.977, 10.068, 11.61], [9.46, 7.758, 6.09], [8.932, 6.762, 10.518], [7.792, 2.586, 6.716], [8.871, 6.288, 5.869], [8.022, 5.682, 12.826], [6.497, 1.584, 16.677], [5.27, 10.323, 14.567], [8.246, 1.367, 5.726], [0.772, 8.512, 15.651], [8.867, 2.793, 7.927], [5.636, 1.122, 12.024], [2.251, 5.004, 8.801], [7.91, 5.144, 8.251], [10.262, 7.706, 10.731], [3.472, 9.816, 8.282], [10.421, 9.043, 9.768], [4.66, 1.145, 15.948], [3.847, 7.597, 18.034], [2.332, 9.375, 23.649], [0.932, 5.321, 14.732], [9.302, 5.828, 19.962], [4.052, 2.346, 20.044], [4.044, 5.908, 19.967], [7.574, 5.877, 23.652], [3.969, 9.373, 19.918], [1.263, 2.357, 19.72], [2.646, 7.625, 21.832], [10.389, 9.38, 23.599], [10.386, 5.884, 23.607], [9.338, 4.162, 17.9], [8.782, 0.558, 18.454], [6.426, 0.627, 23.22], [5.176, 4.134, 21.639], [9.018, 5.88, 22.13], [6.727, 7.552, 18.046], [5.355, 7.597, 19.512], [5.176, 0.627, 21.634], [7.902, 4.129, 21.836], [7.961, 5.854, 18.198], [7.901, 0.628, 21.836], [1.325, 6.033, 19.381], [5.132, 5.887, 23.597], [9.257, 2.519, 19.902], [3.166, 2.441, 16.199], [6.43, 4.129, 23.224], [5.295, 0.667, 19.625], [7.9, 7.629, 21.838], [5.533, 4.069, 19.538], [2.649, 0.627, 21.832], [10.428, 0.628, 21.646], [10.388, 2.378, 23.601], [7.575, 9.379, 23.652], [2.647, 4.131, 21.826], [3.764, 9.376, 22.116], [5.133, 9.38, 23.589], [10.508, 0.72, 19.51], [2.865, 9.358, 18.011], [1.184, 0.627, 23.227], [10.428, 4.131, 21.647], [6.426, 7.628, 23.224], [9.331, 7.568, 18.112], [1.184, 4.128, 23.228], [6.556, 5.852, 19.786], [1.182, 7.626, 23.23], [1.287, 9.505, 19.372], [2.33, 5.873, 23.65], [9.32, 9.271, 20.048], [2.331, 2.38, 23.643], [9.044, 1.057, 13.604], [4.069, 4.078, 18.204], [8.045, 2.489, 17.949], [3.767, 5.878, 22.119], [9.016, 9.379, 22.128], [5.134, 2.379, 23.588], [10.616, 4.135, 19.452], [7.575, 2.378, 23.648], [8.07, 9.181, 16.314], [3.361, 9.858, 16.039], [9.018, 2.378, 22.126], [10.672, 7.705, 19.544], [3.765, 2.38, 22.114], [6.467, 9.535, 19.516], [6.572, 2.194, 19.442], [10.429, 7.625, 21.646], [0.959, 1.033, 17.511], [2.936, 5.714, 18.199], [8.055, 9.163, 18.314], [5.176, 7.627, 21.636], [10.831, 10.067, 15.414], [6.093, 7.188, 13.177], [8.064, 4.164, 10.511], [4.469, 7.338, 14.362], [1.526, 4.066, 17.772], [3.264, 5.163, 13.329], [9.951, 7.731, 15.13], [0.69, 2.072, 14.921], [1.792, 3.787, 15.797], [9.13, 1.604, 16.295], [2.568, 6.261, 14.593], [6.824, 4.18, 17.933], [2.775, 2.431, 18.352], [3.054, 5.503, 16.14], [3.924, 9.144, 14.296], [7.663, 8.156, 14.017], [9.282, 4.947, 14.274], [1.965, 8.024, 14.656], [8.909, 9.531, 12.974], [5.324, 8.843, 12.486], [7.529, 1.961, 14.858]]}, "run_times": ["melt and quench of 2 cells with the learned potential PET-MAD, 64 runs (165 atoms): 2,443 to 5,454 s each on 4 vCPUs (AMD EPYC, Intel Xeon).", "r²SCAN relaxation, 128 runs (165 atoms): 82 to 1,142 s each on 16 vCPUs (AMD EPYC, Intel Xeon).", "HSE06 single point, 4 runs (165 atoms): 401 to 666 s each on 16 vCPUs (AMD EPYC)."]}